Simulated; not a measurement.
{"formula": "MnGeO3", "space_group": "Pbca", "property": "relaxed structure and ground state", "method": {"name": "AM05", "program": "VASP 6.6.1", "in_general": "The crystal is relaxed with density functional theory in VASP, a plane-wave PAW code, using AM05, a GGA functional, with spin. DFT starts from a learned potential's guess (PET-MAD or PET-OMat) where that lies near the starting structure, and from the starting structure too where the guess goes far. A few collinear magnetic orders are tried wherever a moment survives, and the relaxation keeps the starting symmetry unless such an order lowers it. All this is at 0 K, for perfectly ordered crystals, without zero-point energy, spin–orbit coupling, a Hubbard U or long-range dispersion forces. VASP gives the energies, forces and stresses, and our own optimiser moves the atoms and the cell, with the stress corrected for the finite cutoff."}, "values": {"volume_Å3_per_atom": 12.25, "density_g_per_cm3": 4.76, "band_gap_eV": 0.42, "least_direct_gap_eV": 0.43, "magnetic_order": "antiferromagnetic", "net_spin_moment_μB_per_formula_unit": 0.0, "largest_atomic_spin_moment_μB": 4.01}, "structure": {"cell": {"a": 5.464, "b": 19.271, "c": 9.31}, "sites": [["Mn", "8c", 0.1294, 0.1232, 0.1484], ["Mn", "8c", 0.1418, 0.1227, 0.5046], ["Ge", "8c", 0.0543, 0.7284, 0.659], ["Ge", "8c", 0.2029, 0.0283, 0.835], ["O", "8c", 0.0393, 0.6808, 0.164], ["O", "8c", 0.0576, 0.6888, 0.4912], ["O", "8c", 0.1114, 0.5553, 0.6845], ["O", "8c", 0.1791, 0.5701, 0.9844], ["O", "8c", 0.16, 0.1928, 0.7188], ["O", "8c", 0.2008, 0.5631, 0.3361]], "relaxed_in": "AM05", "starting_structure": "a calculated one from the Materials Project", "before_relaxation": {"space_group": "Pbca", "cell": {"a": 5.474, "b": 19.251, "c": 9.21}, "sites": [["Mn", "8c", 0.1404, 0.1235, 0.1537], ["Mn", "8c", 0.1486, 0.1225, 0.5171], ["Ge", "8c", 0.0368, 0.7293, 0.6567], ["Ge", "8c", 0.1989, 0.0273, 0.8374], ["O", "8c", 0.0247, 0.6803, 0.16], ["O", "8c", 0.0458, 0.6894, 0.4887], ["O", "8c", 0.1146, 0.555, 0.6852], ["O", "8c", 0.1773, 0.5692, 0.9854], ["O", "8c", 0.1793, 0.1936, 0.7212], ["O", "8c", 0.1948, 0.5635, 0.3398]]}}, "notes_on_the_results": {"notes": ["Relaxed MnGeO₃: space group Pbca, 80 atoms in the primitive cell, 12.25 Å³ per atom, 4.76 g/cm³", "Neighbours: Mn1 has 6 O at 2.08 to 2.29 Å [MnO₆ octahedron, uneven bonds, angles 80 to 102°]. Mn2 has 6 O at 2.03 to 2.51 Å [MnO₆ octahedron, uneven bonds, angles 71 to 109°]. Ge1 and Ge2 have 4 O at 1.73 to 1.81 Å [GeO₄ tetrahedron, angles 96 to 118°]. O1 and O6 have 1 Ge at 1.75 to 1.76 Å and 3 Mn at 2.13 to 2.29 Å. O2 and O4 have 1 Ge at 1.73 to 1.74 Å and 2 Mn at 2.03 to 2.11 Å. O3 and O5 have 2 Ge at 1.77 to 1.81 Å (122 to 129° apart) and 1 Mn at 2.41 to 2.51 Å. The shortest Mn–Ge distance is 3.00 Å, Mn–Mn 3.02 Å and Ge–Ge 3.16 Å.", "Elemental O couldn't be calculated in AM05, so there is no formation energy.", "Magnetism: antiferromagnetic, with no net moment. Spins are opposed in all of the Mn1–Mn2 pairs at 3.02 Å and in all at 3.14 Å. The moments within atomic spheres, whose radii are about 0.4 of each atom's shortest bond and so grow with it, are Mn1 ±4.01, Mn2 ±3.94 μB. A doubled cell would be over our limit of 80 atoms, so spins that are one cell apart were parallel in every start.", "This is the lowest state found from ten collinear starts. On the structure relaxed from parallel spins, rougher runs with fewer k-points give the states these energies in meV per Mn, by the share of pairs that are opposed: this order (all of Mn1–Mn2 at 3.11 Å, none of Mn1–Mn1 at 3.29 Å, all of Mn2–Mn2 at 4.97 Å and none of Mn1–Mn2 at 5.07 Å), −32; all of Mn1–Mn2 at 3.11 Å, none of Mn1–Mn1 at 3.29 Å, all of Mn2–Mn2 at 4.97 Å and half of Mn1–Mn2 at 5.07 Å, −32; all of Mn1–Mn2 at 3.11 Å, all of Mn1–Mn1 at 3.29 Å, all of Mn2–Mn2 at 4.97 Å and half of Mn1–Mn2 at 5.07 Å, −32; parallel, 0. With each relaxed and with the full k-points, this state lies 37 meV per Mn below parallel spins. The list leaves out further states, from −31 up.", "Band gap (AM05): 0.42 eV, indirect, from the zone-boundary point k = (0, 0, 0.5) to Γ. The least direct gap is 0.43 eV, at Γ. Here k is in the reciprocal axes of the conventional cell."]}, "run_times": {"this_calculation": ["The learned potential PET-OMat, first guess at the structure, which DFT may not use (80 atoms): 13 s on 4 vCPUs (AMD EPYC).", "VASP, AM05 single point, 16 runs (80 atoms, spin-polarised): from 13 min (6 k-points, light settings) to 2.1 h (48 k-points) on 32 vCPUs, summing to 10 h.", "The learned potential PET-OMat, finite-difference Hessian to precondition DFT's relaxation, 3 runs (80 atoms): 23 to 26 s each on 4 vCPUs (AMD EPYC), summing to 75 s.", "VASP, AM05 relaxation, 3 runs (80 atoms, 12 k-points, spin-polarised): from 2.3 h (4 steps) to 3.6 h (6 steps) on 32 vCPUs (AMD EPYC), summing to 9.4 h.", "VASP, AM05 single point with band energies (80 atoms, 24 k-points, bands at 53 k-points, spin-polarised): 4.2 h on 32 vCPUs (AMD EPYC).", "Together these used 770 vCPU-hours."]}}